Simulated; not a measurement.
{"formula": "Sc4Pd2AuIn", "space_group": "R-3m", "property": "optical response and colour of a metal", "method": {"name": "r²SCAN", "program": "dft", "known_error": "In our tests on 21 metals, its reflectance near 633 nm missed the measured one by 4 percentage points in the median, but by 19 to 28 in copper, TiN and AuAl₂, and in an earlier test by 38 in VN."}, "notes": ["The spectrum is that of independent particles, without local fields or spin–orbit coupling. The free electrons' damping isn't calculated, but taken as 0.1 eV. The transitions between bands are smeared by 0.1 eV, and their lifetimes, which would smooth peaks and dips, are left out.", "A reflectance is a flat surface's at normal incidence, and the colour is that of its mirror reflection in daylight. They and ε are means over polarisations. The film is free-standing and has that mean ε, and the sunlight is AM1.5G. The sphere is far smaller than the wavelength, and a value for a range is a mean over photon energy. The dip is the lowest clear local minimum from 390 to 750 nm, and its place is only rough.", "The lowest plasmon is taken as the first energy at which ε₁ rises through zero with an ε₂ under 2, or under 5 if that zero is sharp. The strongest peak of energy loss can lie far higher. Over 8 eV ε₁ often grazes zero, so the plasmon can be many eV wide, and another zero could have counted. Its energy hasn't been tested against measurement."], "values": {"unscreened_plasma_energy_of_free_electrons_eV": 4.43, "least_unscreened_plasma_energy_over_polarisations_eV": 4.03, "polarisation_of_plasmon_and_onset": "across c", "lowest_plasmon_eV": 12.07, "interband_onset_eV": null, "reflectance_percent": {"450 nm": 32, "550 nm": 37, "633 nm": 41, "650 nm": 41}, "permittivity_at_633_nm": {"ε1": -0.38, "ε2": 8.5}, "dip_in_reflectance": {"wavelength_nm": 440, "reflectance_percent": 32}, "interband_ε2": {"0.5 eV": 83, "0.75 eV": 45, "1 eV": 18, "1.25 eV": 10, "1.5 eV": 7.8, "2 eV": 8.4, "3 eV": 7.5, "5 eV": 11}, "plasmonic_quality_−ε1/ε2_at_633_nm": 0.05, "colour_CIELAB": {"L*": 68, "a*": 2, "b*": 7, "C*": 7}, "sunlight_absorbed_by_an_opaque_piece_percent": 43, "daylight_through_a_10_nm_film_percent": 46, "width_of_hyperbolic_range_eV": 0.0, "absorption_of_a_small_sphere_in_water_um2_per_um3": {"400 to 700 nm": 23, "700 to 1350 nm": 10}, "mean_interband_ε2_from_800_to_2500_nm": 29}, "structure": {"cell": {"a": 4.778, "c": 23.537}, "sites": [["Sc", "6c", 0, 0, 0.1199], ["Sc", "6c", 0, 0, 0.3714], ["Pd", "6c", 0, 0, 0.241], ["Au", "3a", 0, 0, 0], ["In", "3b", 0, 0, 0.5]], "relaxed_in": "r²SCAN", "starting_structure": "a calculated one from the Alexandria database"}, "ground_state": {"method": "r²SCAN", "program": "dft", "energy_above_hull_meV_per_atom": 37, "magnetic_order": "none"}, "notes_on_the_results": {"notes": ["The free electrons' plasma energy is 4.43 eV (4.6 across c and 4.0 along c). The plasmon is given for light polarised across c, where the crystal conducts best. That polarisation's ε₁ first rises through zero at 2.17 eV, but with an ε₂ of 7.7 that is too damped to count as a plasmon. The lowest zero that is sharp, or has little loss, is the plasmon at 12.07 eV.", "Up to 8 eV, the mean ε₂ of the transitions between bands has a local peak of 11 at 5.1 eV. For light polarised across c, the ε₂ of the transitions between bands is already over 1 at 0.3 eV, the lowest energy that is looked at, so no onset is given. A clear window, in which it stays under 1 just above the plasmon, is looked for only where the plasmon lies under 5 eV.", "At 633 nm, by axis, ε is −0.70 + 7.8i across c and 0.24 + 10i along c.", "The absorption of a small sphere of it in water has no strong, clear peak between 0.5 and 5 eV. The sphere's plasmon needs ε₁ near −3.5 and a small ε₂.", "From 1.91 eV to 2.17 eV, ε₁ is negative for one polarisation and positive for another, and that is the widest of several such stretches. But to count as hyperbolic it has to be larger in size than ε₂ in both, and no such range is 0.05 eV wide. Within that stretch it comes nearest at 2.05 eV, where ε is −0.37 + 8.0i across c and 0.50 + 10i along c."]}, "run_times": {"this_property": ["r²SCAN single point with independent-particle optics (8 atoms, 500 k-points, 133 bands, k·p interpolation between the k-points): 91 s on 4 vCPUs (AMD EPYC)."]}}